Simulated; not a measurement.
{"formula": "SrAu5Si2", "space_group": "Immm", "property": "electric field gradients and quadrupole couplings", "method": {"name": "r²SCAN", "program": "dft", "known_error": "These runs use's own PAW data, which differ from the ground state's."}, "notes": ["The gradients are for atoms at rest. Vzz is the tensor's principal value of largest size. A coupling is the size of eQVzz/h, for the isotope's tabulated quadrupole moment Q (Stone, IAEA, INDC(NDS)-0833, 2021). A site's number counts its element's sites in the structure's order.", "Spin–orbit coupling is left out, which can move the gradients at and beside Au. In our tests it moved some heavy elements' by next to nothing, and Bi's in Bi₂Se₃ by over half."], "caution": "Some of these results are doubtful; see the notes after them.", "structure": {"cell": {"a": 4.391, "b": 7.12, "c": 10.059}, "sites": [["Sr", "2a", 0, 0, 0], ["Au", "2d", 0.5, 0, 0.5], ["Au", "8l", 0, 0.2003, 0.3529], ["Si", "4j", 0.5, 0, 0.2562]], "relaxed_in": "r²SCAN", "starting_structure": "a calculated one from the Open Quantum Materials Database"}, "values": {"sites": {"Sr": {"Vzz_1e21_V_per_m2": 2.59, "asymmetry": 0.78, "isotope": "87Sr", "quadrupole_coupling_size_MHz": 19.1, "highest_NQR_line_MHz": 3.02}, "Au1": {"Vzz_1e21_V_per_m2": -26.8, "asymmetry": 0.95, "Vzz_axis": "along c (towards a neighbouring Si)", "isotope": "197Au", "quadrupole_coupling_size_MHz": 355, "highest_NQR_line_MHz": 202}, "Au2": {"Vzz_1e21_V_per_m2": -14.8, "asymmetry": 0.26, "Vzz_axis": "at 21° to its shortest bond (to Si)", "isotope": "197Au", "quadrupole_coupling_size_MHz": 196, "highest_NQR_line_MHz": 99.2}, "Si": {"Vzz_1e21_V_per_m2": 3.73, "asymmetry": 0.57}}}, "ground_state": {"method": "r²SCAN", "program": "dft", "energy_above_hull_meV_per_atom": 23, "magnetic_order": "none"}, "notes_on_the_results": {"notes": ["By Löwdin's projections in the DFT code, Au1's d orbitals hold 9.66 electrons, and dxy + dx²−y² − (dxz + dyz)/2 − dz² is +0.15, with z along the axis of Vzz; Au2's d orbitals hold 9.65 electrons, and dxy + dx²−y² − (dxz + dyz)/2 − dz² is +0.09, with z along the axis of Vzz. These counts move charge from anions to cations, so they compare only between sites with like neighbours, and to about 0.03 electron. A positive imbalance makes Vzz more positive, but uneven p orbitals, which aren't counted, often outweigh it.", "The gradient at Au1 and Au2 is less sure than the known error says. Those of linear gold(I) were 11 to 38% too small, and those of square-planar gold(III) up to 1.9 mm/s off, most of all where the measured one is near zero.", "At Sr and Si, a coarser mesh of k-points may change the gradient by up to a quarter, or by 0.04 × 10²¹ V/m² where it is small.", "Where the asymmetry is near 1, Vzz's sign and axis say little."]}, "run_times": {"this_property": ["r²SCAN single point with electric field gradients (8 atoms, 2,560 k-points): 2.8 min on 4 vCPUs (Intel Xeon).", "r²SCAN single point with electric field gradients on a coarser k-mesh as a check (8 atoms, 1,215 k-points): 21 s on 4 vCPUs (AMD EPYC).", "r²SCAN single point (8 atoms, 576 k-points): 33 s on 4 vCPUs (AMD EPYC).", "Together these used 15 vCPU-minutes."]}}